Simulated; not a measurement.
{"formula": "Cs7NbIn3As5", "space_group": "P-1", "property": "effective masses", "method": {"name": "r²SCAN+rVV10 without spin–orbit coupling or phonons, as the bare bands' conductivity masses, averaged over each edge's carriers at 300 K", "program": "The DFT code and BoltzTraP2 26.3.1", "known_error": "We have no test on bands as narrow as its holes', whose masses depend strongly on the functional, and whose real carriers often hop as small polarons, while in our tests the electrons' masses of 12 semiconductors were 8% off HSE06's."}, "notes": ["A carrier's mass is the harmonic mean over directions.", "The distance to the next band is the least at one k-point, among the states within 0.1 eV of the edge.", "Coordinates of k are in the reciprocal axes of the conventional cell.", "The remaining notes are on the crystal's structure and ground state.", "The gap in r²SCAN+rVV10 is typically 20 to 30% too narrow, by our tests."], "values": {"electron_mass_mₑ": 2.0, "electron_masses_by_direction_mₑ": {"at 12° from [011]": 1.4, "at 26° from the normal to the ac plane": 2.0, "at 16° from the normal to the bc plane": 3.5}, "electron_density_of_states_mass_mₑ": 2.5, "effective_density_of_conduction_states_at_300_K_per_cm3": 1e+20, "conduction_bottom_at": "near k = (−0.14, 0.18, 0.43)", "distance_to_the_next_conduction_band_eV": 0.05, "hole_mass_mₑ": 3.2, "hole_masses_by_direction_mₑ": {"at 4° from [11−1]": 1.6, "at 21° from [1−10]": 4.1, "at 17° from [011]": 12}, "hole_density_of_states_mass_mₑ": 3.1, "effective_density_of_valence_states_at_300_K_per_cm3": 1.3e+20, "valence_top_at": "zone-boundary point k = (0, 0.5, 0.5)", "distance_to_the_next_valence_band_eV": 0.01}, "structure": {"cell": {"a": 8.802, "b": 9.618, "c": 14.737, "alpha": 85.31, "beta": 86.36, "gamma": 86.73}, "sites": [["Cs", "2i", 0.1755, 0.1376, 0.3581], ["Cs", "2i", 0.1923, 0.6838, 0.8743], ["Cs", "2i", 0.2425, 0.5114, 0.4669], ["Cs", "2i", 0.2537, 0.9934, 0.0262], ["Cs", "2i", 0.2679, 0.7529, 0.2531], ["Cs", "2i", 0.3047, 0.8376, 0.5983], ["Cs", "2i", 0.3047, 0.4228, 0.1128], ["Nb", "2i", 0.3553, 0.1061, 0.7716], ["In", "2i", 0.0693, 0.31, 0.8683], ["In", "2i", 0.0913, 0.2225, 0.6232], ["In", "2i", 0.3698, 0.4524, 0.7044], ["As", "2i", 0.0451, 0.4898, 0.7023], ["As", "2i", 0.0825, 0.0474, 0.7876], ["As", "2i", 0.3861, 0.2984, 0.876], ["As", "2i", 0.4102, 0.2058, 0.6092], ["As", "2i", 0.4859, 0.0993, 0.1919]], "relaxed_in": "r²SCAN+rVV10", "starting_structure": "a measured one from the Crystallography Open Database"}, "ground_state": {"method": "r²SCAN+rVV10", "program": "dft", "energy_above_hull_meV_per_atom": 0, "magnetic_order": "none"}, "run_times": {"this_property": ["r²SCAN+rVV10 single point with band energies, 7 runs (32 atoms, 8 k-points): from 12 s (bands at 1 k-point) to 3.0 min (bands at 320 k-points) on 16 vCPUs (AMD EPYC), summing to 10 min.", "BoltzTraP2, band interpolation and Boltzmann transport (32 atoms, 11 bands, 527 irreducible k-points): 19 s on 4 vCPUs (Intel Xeon).", "Together these used 2.7 vCPU-hours."]}}